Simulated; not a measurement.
{"formula": "CeVOSe2", "space_group": "C2/m", "property": "relaxed structure and formation energy", "method": {"name": "r²SCAN", "program": "dft", "known_error": "On magnetic metals in our tests, it missed measured formation enthalpies by 0.08 eV per atom and volumes by 2% on average. Its competing phases and elements may have used any of our builds. Put on one zero, their energies agreed within 0.13 meV per atom in nine of ten, but about one magnetic run in fifty ended in another state."}, "notes": ["A learned potential took the relaxation's first steps, and DFT finished it. No distortion of lower symmetry was looked for, except any that an order of spins or orbitals brings, so the crystal may be unstable against one.", "The hull is built from a list of measured and predicted phases of these elements, in the same method. Most of those were relaxed by a learned potential and then loosely by DFT, which in a few left the potential's cell as it was.", "In our tests the cohesive energies of 22 transition metals missed by 0.4 eV per atom on average, and a compound carries its elements' errors in proportion.", "The states at the Fermi level are averaged over about 0.1 eV.", "A label such as V1 counts that element's sites, in the structure's order.", "Our list of phases has no other structure of this formula, so none was compared.", "r²SCAN leaves the 4f electron of trivalent Ce at the Fermi level, which can make an insulator a metal. A partly filled 4f shell has several states in r²SCAN, and a calculation can end in one that is up to 0.1 eV per atom above the lowest.", "Without a U, r²SCAN can turn an insulating sulfide or selenide with moments into a metal, as r²SCAN did GaV₄S₈ in our tests, though most such metals had no gap in HSE06 either.", "r²SCAN can give a metal moments that are too large, or that the real one lacks, and can choose the wrong order.", "The moment on Ce is the spin alone, without the orbital moment, which opposes the spin and is usually larger."], "values": {"formation_energy_eV_per_atom": -2.185, "energy_above_hull_meV_per_atom": 0, "cohesive_energy_eV_per_atom": 5.49, "band_gap_eV": 0.0, "states_at_fermi_level_per_eV_per_atom": 0.76, "unenhanced_sommerfeld_coefficient_mJ_per_K2_per_mol_of_atoms": 1.79, "density_g_per_cm3": 6.47, "volume_Å3_per_atom": 18.74, "magnetic_order": "ferromagnetic", "kind_of_order_is_decided_in_this_method": true, "net_moment_μB_per_formula_unit": 3.01, "dimensions_of_bonding": 3, "is_polar": false, "nearest_neighbours_Å": {"V–O": 2.05, "Ce–O": 2.34, "V–Se": 2.56}, "neighbours": {"Ce": "3 O (2 at 2.34 and 1 at 2.38 Å) and 6 Se at 3.12 to 3.26 Å [1 more Se at 3.92 Å]", "V1": "6 Se (4 at 2.56 and 2 at 2.57 Å) [VSe₆ octahedron, angles 82 to 98°]", "V2": "2 O at 2.05 Å (180° apart) and 4 Se at 2.61 Å [VO₂Se₄ octahedron, angles 84 to 96°]", "O": "1 V at 2.05 Å and 3 Ce (2 at 2.34 and 1 at 2.38 Å)", "Se1": "3 V (1 at 2.57 and 2 at 2.61 Å) and 3 Ce (2 at 3.21 and 1 at 3.25 Å)", "Se2": "2 V at 2.56 Å (98° apart) and 3 Ce (2 at 3.12 and 1 at 3.26 Å)"}, "shortest_distances_of_other_pairs_Å": {"Ce–V": 3.5, "Ce–Ce": 3.77, "V–V": 3.87}, "lowest_mixture_of_other_formulas": [{"formula": "Ce4O4Se3", "space_group": "Pbam", "share_of_atoms": 0.44, "formation_energy_eV_per_atom": -3.111, "structure_is_by_analogy": true}, {"formula": "V3Se4", "space_group": "C2/m", "share_of_atoms": 0.42, "formation_energy_eV_per_atom": -1.047, "structure_is_from": "the Materials Project"}, {"formula": "Ce2VO2Se2", "space_group": "C2/m", "share_of_atoms": 0.14, "formation_energy_eV_per_atom": -2.677, "structure_is_from": "Alexandria"}], "energy_above_that_mixture_meV_per_atom": -1}, "structure": {"cell": {"a": 11.622, "b": 3.873, "c": 8.326, "beta": 90.63}, "sites": [["Ce", "4i", 0.231, 0, 0.3072], ["V", "2a", 0, 0, 0], ["V", "2d", 0, 0.5, 0.5], ["O", "4i", 0.329, 0, 0.5602], ["Se", "4i", 0.0484, 0, 0.6996], ["Se", "4i", 0.3581, 0, 0.9603]], "relaxed_in": "r²SCAN", "before_relaxation": {"source": "a guess, made by putting other elements into another crystal's structure, and relaxing or resizing it with learned potentials", "space_group": "C2/m", "cell": {"a": 11.627, "b": 3.861, "c": 8.387, "beta": 91.85}, "sites": [["Ce", "4i", 0.2295, 0, 0.3066], ["V", "2a", 0, 0, 0], ["V", "2d", 0, 0.5, 0.5], ["O", "4i", 0.3312, 0, 0.5601], ["Se", "4i", 0.0511, 0, 0.7014], ["Se", "4i", 0.3581, 0, 0.9585]]}}, "notes_on_the_results": {"notes": ["Through its 3 O and 6 Se, Ce shares faces with 2 Ce and 2 V, edges with 4 Ce and 4 V, and corners with 4 Ce and 4 V. Through its 6 Se, V1 shares faces with 2 Ce, edges with 4 Ce and 2 V, and corners with 4 Ce and 4 V (V–Se–V 125°). Through its 2 O and 4 Se, V2 shares faces with 2 Ce, edges with 4 Ce and 2 V, and corners with 4 Ce and 4 V (V–Se–V 125°).", "The formation energy is relative to fcc Ce, bcc V, O₂ molecules and trigonal Se.", "The Ce₄O₄Se₃ in the mixture lies 59 meV per atom below a measured form, which is in space group Amm2 (COD 4305044).", "The relaxed crystal is itself among the listed phases, one built by analogy with a form of CeCrOSe₂."]}, "run_times": {"relaxation_and_ground_state": ["The learned potential PET-OMat, first guess at the structure, which DFT may not use (10 atoms): 12 s on 4 vCPUs (AMD EPYC).", "r²SCAN single point, 2 runs (10 atoms): 27 s (162 k-points, light settings) and 37 s (48 k-points, spin-polarised) on 4 vCPUs (Intel Xeon).", "r²SCAN single point, 18 runs (spin-polarised): from 7 s (10 atoms, 200 k-points, light settings) to 6.2 min (40 atoms, 192 k-points) on 16 vCPUs, summing to 18 min.", "r²SCAN relaxation, 4 runs (spin-polarised, 7 steps): from 29 s (10 atoms, 240 k-points) to 3.4 min (40 atoms, 60 k-points) on 16 vCPUs, summing to 5.9 min.", "r²SCAN single point, 4 runs (spin-polarised): from 69 s (10 atoms, 162 k-points, light settings) to 4.1 min (20 atoms, 384 k-points) on 16 vCPUs, summing to 10 min.", "r²SCAN relaxation (20 atoms, 120 k-points, spin-polarised, 8 steps): 7.3 min on 16 vCPUs (AMD EPYC).", "r²SCAN single point with band energies, 2 runs (10 atoms, 768 k-points, spin-polarised): 23 s (bands at 26 k-points) and 40 s (bands at 315 k-points) on 16 vCPUs (AMD EPYC).", "Together these used 11 vCPU-hours."]}}